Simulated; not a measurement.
{"title": "The binding of Si–C pairs in Ru", "host": {"structure": "hexagonal close-packed", "space_group": "P6_3/mmc (194)", "sites_in_the_supercell": 96, "its_shortest_side_Å": 10.8}, "method": "Plane-wave PAW DFT in VASP 6.6.1, at 0 K and with no zero-point energy, in one periodic supercell of the ideal crystal. The learned potential PET-MAD proposed starts, and r²SCAN relaxed them. PBEsol and RPBE are single points on those structures, scaled to each one's own volume, and might themselves prefer others. All three share r²SCAN's corrections for a denser k-mesh and for elastic images. Relaxations were at a fixed lattice, at 420 eV on a 3×3×2 shifted mesh. The pairs' began shaken, and any symmetry that they nearly ended with was then made exact. The guests' values are from final single points at 500 eV, on a 4×4×4 shifted mesh, with Gaussian smearing of 0.2 eV extrapolated to none. The denser mesh is 6×6×6 shifted, with r²SCAN's density held, so VASP warns of its stress and forces, which aren't used. The ratios of the host's axes are r²SCAN's in our DFT code, another code. The potential relaxed 35 placings of the pair, and r²SCAN 4 of those: the nearest few, and the potential's lowest. So a lower form, or a bound one further apart, can have been missed. Of the forms that the potential's lowest led to, 1 lay over 0.12 eV above r²SCAN's lowest at the relaxations' settings, and went no further. Sites are compared without the correction for images, with a replaced atom going to the bulk. No run with a guest had spin.", "definitions": "A binding energy is the total energy of the two lone guests' cells, less that of the pair's cell and the perfect one, so it's positive where they attract. It's corrected for each cell's elastic energy with its periodic images, by point dipoles in an anisotropic continuum, from r²SCAN's stresses and stiffness in all three methods. Each guest is on the site that r²SCAN found lowest for it alone, of those listed as tried, and may shift in a pair. Only the lowest place of each sort is given, and another, such as a second kind of void, can lie within 0.03 eV. The host lacks only the atoms that the guests replace. No further vacancy, antisite or third guest takes part, and nothing precipitates, though any of those may lie far lower. Spins are collinear, with no spin–orbit coupling. A relaxation volume is that by which the free crystal would swell, and a moment is that in the atom's own sphere. A guest's neighbours are the host's atoms up to 0.35 Å beyond its nearest. A lone guest's offset of under 0.1 Å from its site may only be left from a shaken start.", "lab_check": "Pairs of a substitutional and an interstitial guest missed our mark against measurements. For O with Ti, V and Ta in Nb, r²SCAN binds too weakly by 0.19, 0.14 and 0.24 eV (27, 25 and 80%), so its mean error is 37% of their mean binding, where the mark was 30%. The signs and the order are right. Those measurements (Lauf and Altstetter, Acta Metall. 27, 1979) rest on a model of trapping in alloys of a few per cent. No other host, and no interstitial but O, was checked.", "known_errors": "The cell's size is probably the largest error. Going from 108 to 256 atoms moved r²SCAN's binding energy of the closest pair by 0.004 eV (2%) for Al–Al in Cu and 0.005 (10%) for Cu–Cu in Al, but by 0.08 (48%) for Ti–O in Al, whose greatest fell by 0.06 (60%). So one of under about 0.1 eV may be the cell's, even where the methods agree. Relaxing at the coarser settings can leave 0.02 eV, which is 20% of a weak binding of 0.1 eV. In five cases, denser meshes moved r²SCAN's by up to 0.024 eV (at most 14% of a case's largest), and the other two methods', with the shared correction, by up to 0.04 (at most 42%). In two, a higher cutoff with harder datasets moved them by up to 0.008 eV (5%). Those tests moved a lone guest's relaxation volume by up to 1.3 Å³ (20%). A harder search with the same potential, from another seed, found no lower pair in 6 of 6 cases. All these tests were in Al or Cu, but for one of the self-consistent mesh in Mo. Halving the smearing moves a binding energy by 0.005 eV on average (5% of a weak one), and by up to 0.025. No second code has repeated these values.", "host's_volume_per_atom_Å³": {"r²SCAN": 13.56, "PBEsol": 13.33, "RPBE": 13.97}, "lone_guests_in_r²SCAN": {"Si": {"site": "in place of Ru", "neighbours_Å": "6 Ru at 2.64, 6 Ru at 2.72", "off_its_site_Å": 0.0, "Bader_charge": 0.34, "relaxation_volume_Å³": -1.0, "principal_elastic_dipoles_eV": [-2.7, -2.7, -0.5]}, "C": {"site": "between the sites", "other_sites_tried_eV_above_it": {"off-centre in a vacancy of Ru": 1.87}, "neighbours_Å": "6 Ru at 2.00", "Bader_charge": -0.84, "relaxation_volume_Å³": 8.0, "principal_elastic_dipoles_eV": [16.3, 16.3, 17.9]}}, "pairs": [{"distance_Å": 2.05, "binding_energy_eV": {"r²SCAN": -0.187, "PBEsol": -0.162, "RPBE": -0.19}, "of_which_the_corrections_eV": {"for_images": -0.013, "to_the_densest_mesh": -0.039}, "r²SCAN": {"shared_neighbours": 0, "change_in_relaxation_volume_Å³": -0.7, "host's_largest_move_Å": 0.12, "Si": {"neighbours_Å": "1 Ru at 2.47, 2 Ru at 2.55, 2 Ru at 2.62, 1 Ru at 2.63, 2 Ru at 2.74", "off_its_site_Å": 0.25, "Bader_charge": 0.82}, "C": {"neighbours_Å": "2 Ru at 1.99, 2 Ru at 2.00, 1 Ru at 2.04", "Bader_charge": -1.14}}}, {"distance_Å": 3.37, "binding_energy_eV": {"r²SCAN": 0.115, "PBEsol": 0.106, "RPBE": 0.1}, "of_which_the_corrections_eV": {"for_images": -0.009, "to_the_densest_mesh": -0.033}, "r²SCAN": {"shared_neighbours": 3, "change_in_relaxation_volume_Å³": -0.1, "host's_largest_move_Å": 0.11, "Si": {"neighbours_Å": "2 Ru at 2.61, 1 Ru at 2.64, 3 Ru at 2.66, 2 Ru at 2.67, 2 Ru at 2.73, 2 Ru at 2.75", "off_its_site_Å": 0.06, "Bader_charge": 0.36}, "C": {"neighbours_Å": "6 Ru at 2.00", "Bader_charge": -0.84}}}, {"distance_Å": 4.5, "binding_energy_eV": {"r²SCAN": 0.133, "PBEsol": 0.12, "RPBE": 0.115}, "of_which_the_corrections_eV": {"for_images": -0.008, "to_the_densest_mesh": -0.03}, "r²SCAN": {"shared_neighbours": 1, "change_in_relaxation_volume_Å³": -0.3, "host's_largest_move_Å": 0.14, "Si": {"neighbours_Å": "1 Ru at 2.58, 2 Ru at 2.59, 1 Ru at 2.63, 4 Ru at 2.67, 2 Ru at 2.72, 2 Ru at 2.76", "off_its_site_Å": 0.07, "Bader_charge": 0.36}, "C": {"neighbours_Å": "1 Ru at 1.98, 2 Ru at 1.99, 2 Ru at 2.01, 1 Ru at 2.04", "Bader_charge": -0.83}}}], "greatest_binding_energy_of_these_eV": {"r²SCAN": 0.133, "PBEsol": 0.12, "RPBE": 0.115}, "the_methods'_agreement": {"the_closest_form": "repels in r²SCAN, PBEsol and RPBE", "each_method's_lowest_form": "attracts in r²SCAN, PBEsol and RPBE", "methods_that_prefer_another_form_than_r²SCAN's_by_over_0.02_eV": "none"}, "pairing_constant": {"about": "The number of pairs over the product of the lone guests' numbers, all three counted per host atom, in a dilute solution at equilibrium. It's summed over the listed forms that bind, each by its number of orientations, and has no vibrational or magnetic entropy, so it's good only to an order of magnitude at best. It's less sure where a lone guest rattles on its site, as F does in Cu, whose 24 orientations could as well count as one. The guests may not move fast enough to reach it.", "log10_at_100_°C": {"r²SCAN": 2.8, "PBEsol": 2.6, "RPBE": 2.5}, "log10_at_400_°C": {"r²SCAN": 2.0, "PBEsol": 1.9, "RPBE": 1.9}}, "atoms_near_r²SCAN's_lowest_pair_Å": "Si 0.00 0.00 0.00; C -2.71 -1.56 -3.24; Ru -1.31 -0.76 -2.09; Ru -2.75 0.08 -4.37; Ru -1.30 -2.42 -4.37; Ru -4.19 -0.76 -2.15; Ru -2.75 -3.25 -2.15; Ru -4.18 -2.41 -4.36; Ru 1.31 -0.81 2.09; Ru -0.04 1.54 2.09; Ru -1.39 -0.80 2.08; Ru 1.30 -0.80 -2.19; Ru -0.05 1.53 -2.19; Ru 2.67 -0.01 -0.05; Ru 1.33 2.32 -0.05; Ru -1.41 2.33 -0.05; Ru 1.31 -2.38 -0.05; Ru -2.76 0.00 -0.03; Ru -1.38 -2.39 -0.03; Ru -0.02 -0.01 -4.33; Ru -2.75 1.58 -2.17; Ru -0.01 -3.17 -2.17; Ru -5.49 -0.01 -4.34; Ru -2.75 -4.75 -4.34; Ru -5.48 -3.17 -2.17", "doubts": ["Some of these results are doubtful; see the notes after them."], "notes_on_the_results": {"doubts": ["r²SCAN's binding energy is still +0.13 eV in the farthest form, so further shells, and the guests' periodic images, may matter too."]}, "run_times": ["a reference's energy against its size, by r²SCAN in VASP (2 atoms): 155 s on 32 vCPUs (AMD EPYC).", "a reference's energy against its size, by PBEsol in VASP (2 atoms): 89 s on 32 vCPUs (AMD EPYC).", "a reference's energy against its size, by RPBE in VASP (2 atoms): 108 s on 32 vCPUs (AMD EPYC).", "a relaxation by r²SCAN at the quick settings, in VASP, 11 runs (96 to 97 atoms): 1,445 to 8,580 s each on 32 vCPUs (AMD EPYC, Intel Xeon).", "the strained host, for its stiffness, by r²SCAN in VASP, 6 runs (2 atoms): 556 to 1,048 s each on 32 vCPUs (AMD EPYC).", "tests of the perfect cell for a distortion and a moment, by r²SCAN in VASP (96 atoms): 9,716 s on 32 vCPUs (AMD EPYC).", "a single point by r²SCAN at the final settings, and on a denser mesh with its density held, in VASP, 7 runs (96 to 97 atoms): 2,837 to 20,776 s each on 32 vCPUs (AMD EPYC, Intel Xeon).", "a search with the learned potential PET-MAD, 6 runs: 32 to 175 s each on 8 vCPUs (AMD EPYC, Intel Xeon).", "a single point by PBEsol at the final settings, in VASP, 6 runs (96 to 97 atoms): 826 to 2,896 s each on 32 vCPUs (AMD EPYC, Intel Xeon).", "a single point by RPBE at the final settings, in VASP, 6 runs (96 to 97 atoms): 623 to 2,923 s each on 32 vCPUs (AMD EPYC, Intel Xeon)."]}